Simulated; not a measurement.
{"material": "amorphous B₀.₅Be₀.₅O₀.₉₁N₀.₂₃ on 4H-SiC", "family": "amorphous insulators on GaN and silicon carbide", "design": {"channel": "4H-SiC", "host": "B", "guest": "Be", "share": 0.5, "nitrogen": 0.2}, "what": "one periodic stack of amorphous B₀.₅Be₀.₅O₀.₉₁N₀.₂₃ and 4H-SiC(0001), with two interfaces", "formula": "Be32B32C120H24N16O68Si120", "method": "Quenched from the melt with the learned potential PET-MAD, and partly relaxed in r²SCAN with the channel's inner planes held. The barriers use this stack's line-up, HSE06 edges for the channel, and dielectric-dependent PBE0 edges for the vibrating glass. The channel is two mirrored halves, whose backs are capped with hydrogen and face each other across a gap.", "check_against_measurements": {"summary": "Barriers for holes were compared with 18 photoemission values from three groups, mostly of simple oxides on GaN. A change of insulator within one group's values was 0.63 eV off, against 1.03 eV for predicting no change, but among the metal oxides alone it was hardly better than predicting no change. Barriers for electrons failed the same check (1.6 eV off, no better than no change), and oxynitrides, the interface's own dipole and the other properties are unchecked.", "properties": {"barrier for holes": {"bar": "missed, with an error in a change of 0.63 eV, where 0.5 was allowed and predicting no change gives 1.03", "least_change_taken_as_resolved": "0.65 eV"}}, "failed": {"barrier for electrons": "an error in a change of 1.63 eV, against a bar of 0.50 and 1.60 for predicting no change"}}, "known_limit": "Against 12 measured cases on GaN and SiC, ten of this method's conduction edges were within about 0.8 eV, as often high as low. MgO's was about 3 eV too low, and that of an oxide of Al and Ti 1.5 eV too high. So a change in the barrier for electrons between insulators was no better than predicting none.", "caveats": ["By our own rule, a cell is partly crystallised if its cations' strongest Bragg peak is over half a perfect crystal's. Glassy ones have 0.15 to 0.4 of it, and some lie between.", "The hybrid's gaps of these glasses can miss those of real films by about 2 eV either way. Silica's is 9.9 eV against a measured 8.9 (Afanas'ev and Stesmans, 2000), and MgO's barriers on GaN are 2.3 eV for holes and 0.1 for electrons, against a measured 1.2 and 2.8 (Supardan and colleagues, 2019)."], "quench_ps": 13.8, "partly_crystallised": false, "strongest_bragg_peak_of_the_cations": 0.138, "barriers_ev": {"electrons": 1.747, "holes": 2.741}, "r2scan_gap_at_one_k_point_ev": 2.482, "largest_force_left_ev_angstrom": 0.061, "structure_from_learned_potential": {"lattice_angstrom": [[9.228, 5.328, 0.0], [-9.228, 5.328, 0.0], [0.0, 0.0, 46.392]], "sites_fractional": [["Si", 0.995, 0.4999, 0.5897], ["Si", 0.1693, 0.8426, 0.5908], ["Si", 0.9979, 0.0099, 0.5902], ["Si", 0.1623, 0.3324, 0.588], ["Si", 0.3234, 0.6569, 0.5913], ["Si", 0.3325, 0.1716, 0.5883], ["Si", 0.4957, 0.4956, 0.5897], ["Si", 0.6628, 0.8329, 0.5947], ["Si", 0.4991, 0.0062, 0.5903], ["Si", 0.6644, 0.3388, 0.5887], ["Si", 0.8413, 0.6676, 0.592], ["Si", 0.8231, 0.1653, 0.5918], ["C", 0.1636, 0.6693, 0.5778], ["C", 0.3336, 0.0048, 0.5764], ["C", 0.1655, 0.1685, 0.5754], ["C", 0.3318, 0.4991, 0.576], ["C", 0.4942, 0.8314, 0.5798], ["C", 0.4979, 0.3346, 0.5752], ["C", 0.6678, 0.666, 0.5803], ["C", 0.8265, 0.9994, 0.5779], ["C", 0.663, 0.1699, 0.5763], ["C", 0.8325, 0.502, 0.5759], ["C", 1.0, 0.8398, 0.5783], ["C", 0.9938, 0.3324, 0.5772], ["Si", 0.1665, 0.6674, 0.5367], ["Si", 0.3335, 0.0007, 0.536], ["Si", 0.1664, 0.1667, 0.5355], ["Si", 0.3333, 0.5001, 0.5359], ["Si", 0.4991, 0.8328, 0.5376], ["Si", 0.4997, 0.3335, 0.5354], ["Si", 0.6674, 0.667, 0.5376], ["Si", 0.8314, 0.9995, 0.5371], ["Si", 0.6662, 0.1671, 0.5361], ["Si", 0.8333, 0.5005, 0.5359], ["Si", 0.9998, 0.8345, 0.5369], ["Si", 0.9982, 0.3328, 0.5364], ["C", 0.1667, 0.5, 0.523], ["C", 0.3333, 0.8333, 0.523], ["C", 0.1667, 1.0, 0.523], ["C", 0.3333, 0.3333, 0.523], ["C", 0.5, 0.6667, 0.523], ["C", 0.5, 0.1667, 0.523], ["C", 0.6667, 0.5, 0.523], ["C", 0.8333, 0.8333, 0.523], ["C", 0.6667, 1.0, 0.523], ["C", 0.8333, 0.3333, 0.523], ["C", 0.0, 0.6667, 0.523], ["C", 0.0, 0.1667, 0.523], ["Si", 0.1667, 0.5, 0.4822], ["Si", 0.3333, 0.8333, 0.4822], ["Si", 0.1667, 1.0, 0.4822], ["Si", 0.3333, 0.3333, 0.4822], ["Si", 0.5, 0.6667, 0.4822], ["Si", 0.5, 0.1667, 0.4822], ["Si", 0.6667, 0.5, 0.4822], ["Si", 0.8333, 0.8333, 0.4822], ["Si", 0.6667, 1.0, 0.4822], ["Si", 0.8333, 0.3333, 0.4822], ["Si", 0.0, 0.6667, 0.4822], ["Si", 0.0, 0.1667, 0.4822], ["C", 0.1667, 0.6667, 0.4686], ["C", 0.3333, 0.0, 0.4686], ["C", 0.1667, 0.1667, 0.4686], ["C", 0.3333, 0.5, 0.4686], ["C", 0.5, 0.8333, 0.4686], ["C", 0.5, 0.3333, 0.4686], ["C", 0.6667, 0.6667, 0.4686], ["C", 0.8333, 0.0, 0.4686], ["C", 0.6667, 0.1667, 0.4686], ["C", 0.8333, 0.5, 0.4686], ["C", 0.0, 0.8333, 0.4686], ["C", 0.0, 0.3333, 0.4686], ["Si", 0.1667, 0.6667, 0.4279], ["Si", 0.3333, 0.0, 0.4279], ["Si", 0.1667, 0.1667, 0.4279], ["Si", 0.3333, 0.5, 0.4279], ["Si", 0.5, 0.8333, 0.4279], ["Si", 0.5, 0.3333, 0.4279], ["Si", 0.6667, 0.6667, 0.4279], ["Si", 0.8333, 0.0, 0.4279], ["Si", 0.6667, 0.1667, 0.4279], ["Si", 0.8333, 0.5, 0.4279], ["Si", 0.0, 0.8333, 0.4279], ["Si", 0.0, 0.3333, 0.4279], ["C", 1.0, 0.5, 0.4144], ["C", 0.1667, 0.8333, 0.4144], ["C", 0.0, 0.0, 0.4144], ["C", 0.1667, 0.3333, 0.4144], ["C", 0.3333, 0.6667, 0.4144], ["C", 0.3333, 0.1667, 0.4144], ["C", 0.5, 0.5, 0.4144], ["C", 0.6667, 0.8333, 0.4144], ["C", 0.5, 1.0, 0.4144], ["C", 0.6667, 0.3333, 0.4144], ["C", 0.8333, 0.6667, 0.4144], ["C", 0.8333, 0.1667, 0.4144], ["Si", 1.0, 0.5, 0.3736], ["Si", 0.1667, 0.8333, 0.3736], ["Si", 0.0, 0.0, 0.3736], ["Si", 0.1667, 0.3333, 0.3736], ["Si", 0.3333, 0.6667, 0.3736], ["Si", 0.3333, 0.1667, 0.3736], ["Si", 0.5, 0.5, 0.3736], ["Si", 0.6667, 0.8333, 0.3736], ["Si", 0.5, 1.0, 0.3736], ["Si", 0.6667, 0.3333, 0.3736], ["Si", 0.8333, 0.6667, 0.3736], ["Si", 0.8333, 0.1667, 0.3736], ["C", 0.1667, 0.6667, 0.36], ["C", 0.3333, 0.0, 0.36], ["C", 0.1667, 0.1667, 0.36], ["C", 0.3333, 0.5, 0.36], ["C", 0.5, 0.8333, 0.36], ["C", 0.5, 0.3333, 0.36], ["C", 0.6667, 0.6667, 0.36], ["C", 0.8333, 0.0, 0.36], ["C", 0.6667, 0.1667, 0.36], ["C", 0.8333, 0.5, 0.36], ["C", 0.0, 0.8333, 0.36], ["C", 0.0, 0.3333, 0.36], ["H", 0.1667, 0.6667, 0.337], ["H", 0.3333, 0.0, 0.337], ["H", 0.1667, 0.1667, 0.337], ["H", 0.3333, 0.5, 0.337], ["H", 0.5, 0.8333, 0.337], ["H", 0.5, 0.3333, 0.337], ["H", 0.6667, 0.6667, 0.337], ["H", 0.8333, 0.0, 0.337], ["H", 0.6667, 0.1667, 0.337], ["H", 0.8333, 0.5, 0.337], ["H", 0.0, 0.8333, 0.337], ["H", 0.0, 0.3333, 0.337], ["Si", 0.9996, 0.5008, 0.9978], ["Si", 0.1686, 0.8403, 0.999], ["Si", 0.9971, 0.9986, 0.0005], ["Si", 0.1705, 0.3375, 0.999], ["Si", 0.3377, 0.6672, 0.999], ["Si", 0.3398, 0.1728, 0.9995], ["Si", 0.5006, 0.5062, 0.9992], ["Si", 0.6678, 0.8353, 0.0026], ["Si", 0.4966, 0.0035, 0.9998], ["Si", 0.6678, 0.3321, 0.0031], ["Si", 0.8411, 0.67, 0.9978], ["Si", 0.8322, 0.1632, 0.0008], ["C", 0.1688, 0.6698, 0.0111], ["C", 0.3329, 0.0033, 0.0138], ["C", 0.1681, 0.167, 0.0118], ["C", 0.335, 0.5023, 0.0145], ["C", 0.4994, 0.8368, 0.0133], ["C", 0.5024, 0.3391, 0.0136], ["C", 0.6716, 0.6679, 0.0128], ["C", 0.8349, 0.0013, 0.015], ["C", 0.6668, 0.1645, 0.0149], ["C", 0.8348, 0.5021, 0.0131], ["C", 0.0018, 0.8346, 0.0134], ["C", 0.9996, 0.3334, 0.0121], ["Si", 0.1672, 0.6671, 0.0532], ["Si", 0.333, 0.0003, 0.0543], ["Si", 0.1673, 0.1668, 0.0536], ["Si", 0.3336, 0.5005, 0.0543], ["Si", 0.4992, 0.8339, 0.0542], ["Si", 0.4999, 0.3347, 0.0543], ["Si", 0.6677, 0.6661, 0.0539], ["Si", 0.8338, 0.0005, 0.055], ["Si", 0.6666, 0.1656, 0.055], ["Si", 0.8339, 0.501, 0.054], ["Si", 0.0002, 0.8332, 0.0541], ["Si", 0.0001, 0.3338, 0.0536], ["C", 0.1667, 0.5, 0.0677], ["C", 0.3333, 0.8333, 0.0677], ["C", 0.1667, 1.0, 0.0677], ["C", 0.3333, 0.3333, 0.0677], ["C", 0.5, 0.6667, 0.0677], ["C", 0.5, 0.1667, 0.0677], ["C", 0.6667, 0.5, 0.0677], ["C", 0.8333, 0.8333, 0.0677], ["C", 0.6667, 1.0, 0.0677], ["C", 0.8333, 0.3333, 0.0677], ["C", 0.0, 0.6667, 0.0677], ["C", 0.0, 0.1667, 0.0677], ["Si", 0.1667, 0.5, 0.1085], ["Si", 0.3333, 0.8333, 0.1085], ["Si", 0.1667, 1.0, 0.1085], ["Si", 0.3333, 0.3333, 0.1085], ["Si", 0.5, 0.6667, 0.1085], ["Si", 0.5, 0.1667, 0.1085], ["Si", 0.6667, 0.5, 0.1085], ["Si", 0.8333, 0.8333, 0.1085], ["Si", 0.6667, 1.0, 0.1085], ["Si", 0.8333, 0.3333, 0.1085], ["Si", 0.0, 0.6667, 0.1085], ["Si", 0.0, 0.1667, 0.1085], ["C", 0.1667, 0.6667, 0.1221], ["C", 0.3333, 0.0, 0.1221], ["C", 0.1667, 0.1667, 0.1221], ["C", 0.3333, 0.5, 0.1221], ["C", 0.5, 0.8333, 0.1221], ["C", 0.5, 0.3333, 0.1221], ["C", 0.6667, 0.6667, 0.1221], ["C", 0.8333, 0.0, 0.1221], ["C", 0.6667, 0.1667, 0.1221], ["C", 0.8333, 0.5, 0.1221], ["C", 0.0, 0.8333, 0.1221], ["C", 0.0, 0.3333, 0.1221], ["Si", 0.1667, 0.6667, 0.1628], ["Si", 0.3333, 0.0, 0.1628], ["Si", 0.1667, 0.1667, 0.1628], ["Si", 0.3333, 0.5, 0.1628], ["Si", 0.5, 0.8333, 0.1628], ["Si", 0.5, 0.3333, 0.1628], ["Si", 0.6667, 0.6667, 0.1628], ["Si", 0.8333, 0.0, 0.1628], ["Si", 0.6667, 0.1667, 0.1628], ["Si", 0.8333, 0.5, 0.1628], ["Si", 0.0, 0.8333, 0.1628], ["Si", 0.0, 0.3333, 0.1628], ["C", 1.0, 0.5, 0.1763], ["C", 0.1667, 0.8333, 0.1763], ["C", 0.0, 0.0, 0.1763], ["C", 0.1667, 0.3333, 0.1763], ["C", 0.3333, 0.6667, 0.1763], ["C", 0.3333, 0.1667, 0.1763], ["C", 0.5, 0.5, 0.1763], ["C", 0.6667, 0.8333, 0.1763], ["C", 0.5, 1.0, 0.1763], ["C", 0.6667, 0.3333, 0.1763], ["C", 0.8333, 0.6667, 0.1763], ["C", 0.8333, 0.1667, 0.1763], ["Si", 1.0, 0.5, 0.2171], ["Si", 0.1667, 0.8333, 0.2171], ["Si", 0.0, 0.0, 0.2171], ["Si", 0.1667, 0.3333, 0.2171], ["Si", 0.3333, 0.6667, 0.2171], ["Si", 0.3333, 0.1667, 0.2171], ["Si", 0.5, 0.5, 0.2171], ["Si", 0.6667, 0.8333, 0.2171], ["Si", 0.5, 1.0, 0.2171], ["Si", 0.6667, 0.3333, 0.2171], ["Si", 0.8333, 0.6667, 0.2171], ["Si", 0.8333, 0.1667, 0.2171], ["C", 0.1667, 0.6667, 0.2307], ["C", 0.3333, 0.0, 0.2307], ["C", 0.1667, 0.1667, 0.2307], ["C", 0.3333, 0.5, 0.2307], ["C", 0.5, 0.8333, 0.2307], ["C", 0.5, 0.3333, 0.2307], ["C", 0.6667, 0.6667, 0.2307], ["C", 0.8333, 0.0, 0.2307], ["C", 0.6667, 0.1667, 0.2307], ["C", 0.8333, 0.5, 0.2307], ["C", 0.0, 0.8333, 0.2307], ["C", 0.0, 0.3333, 0.2307], ["H", 0.1667, 0.6667, 0.2538], ["H", 0.3333, 0.0, 0.2538], ["H", 0.1667, 0.1667, 0.2538], ["H", 0.3333, 0.5, 0.2538], ["H", 0.5, 0.8333, 0.2538], ["H", 0.5, 0.3333, 0.2538], ["H", 0.6667, 0.6667, 0.2538], ["H", 0.8333, 0.0, 0.2538], ["H", 0.6667, 0.1667, 0.2538], ["H", 0.8333, 0.5, 0.2538], ["H", 0.0, 0.8333, 0.2538], ["H", 0.0, 0.3333, 0.2538], ["O", 0.9082, 0.7555, 0.7576], ["N", 0.6755, 0.2605, 0.6669], ["O", 0.415, 0.2145, 0.8499], ["B", 0.5348, 0.2127, 0.8551], ["B", 0.9816, 0.2557, 0.8883], ["N", 0.5527, 0.7294, 0.9175], ["Be", 0.6685, 0.1438, 0.9575], ["Be", 0.084, 0.1698, 0.7628], ["Be", 0.5194, 0.5108, 0.6637], ["O", 0.8006, 0.1025, 0.754], ["B", 0.6085, 0.9196, 0.8559], ["O", 0.6555, 0.8284, 0.6289], ["B", 0.4433, 0.9062, 0.7662], ["O", 0.5483, 0.1118, 0.872], ["Be", 0.8041, 0.9513, 0.763], ["O", 0.3155, 0.5044, 0.9174], ["B", 0.2375, 0.0113, 0.7957], ["O", 0.0413, 0.2845, 0.7691], ["Be", 0.3546, 0.8463, 0.8197], ["O", 0.8762, 0.6811, 0.962], ["N", 0.9416, 0.0904, 0.8241], ["N", 0.5394, 0.9247, 0.6799], ["Be", 0.2392, 0.7095, 0.727], ["Be", 0.116, 0.6261, 0.6898], ["O", 0.2281, 0.7229, 0.8418], ["Be", 0.6582, 0.1336, 0.643], ["O", 0.9759, 0.0044, 0.7636], ["O", 0.7925, 0.1603, 0.6259], ["Be", 0.9635, 0.0097, 0.9066], ["O", 0.2116, 0.3135, 0.7147], ["O", 0.0415, 0.9232, 0.9159], ["O", 0.9829, 0.5029, 0.9634], ["O", 0.141, 0.9196, 0.7747], ["O", 0.5162, 0.6484, 0.6736], ["O", 0.1708, 0.8707, 0.9631], ["B", 0.6806, 0.3942, 0.818], ["O", 0.7858, 0.4223, 0.7084], ["B", 0.9312, 0.6128, 0.8138], ["O", 0.7307, 0.823, 0.741], ["Be", 0.718, 0.1809, 0.8599], ["N", 0.8188, 0.4565, 0.9157], ["O", 0.3785, 0.1899, 0.9644], ["N", 0.5526, 0.2278, 0.9228], ["O", 0.069, 0.5852, 0.7229], ["O", 0.4999, 0.0338, 0.6259], ["O", 0.2254, 0.4676, 0.6689], ["Be", 0.3204, 0.488, 0.9526], ["N", 0.0671, 0.4112, 0.8931], ["B", 0.3311, 0.7263, 0.8596], ["O", 0.4685, 0.458, 0.6252], ["O", 0.3722, 0.339, 0.6669], ["Be", 0.3453, 0.9762, 0.6398], ["Be", 0.8925, 0.5508, 0.9464], ["B", 0.9097, 0.2455, 0.7621], ["O", 0.3167, 0.9699, 0.9127], ["B", 0.3791, 0.8552, 0.682], ["N", 0.6331, 0.2975, 0.7905], ["Be", 0.2084, 0.3111, 0.682], ["O", 0.5566, 0.0732, 0.7635], ["B", 0.5462, 0.5294, 0.8097], ["B", 0.708, 0.1598, 0.7454], ["O", 0.0108, 0.0546, 0.6244], ["B", 0.5233, 0.4812, 0.7604], ["O", 0.7894, 0.9, 0.6812], ["B", 0.5049, 0.1908, 0.9545], ["B", 0.7959, 0.0173, 0.8188], ["O", 0.6595, 0.3659, 0.6231], ["N", 0.4923, 0.0334, 0.9619], ["N", 0.3236, 0.6395, 0.8825], ["Be", 0.9105, 0.3992, 0.8976], ["Be", 0.0166, 0.8694, 0.9486], ["B", 0.0089, 0.8918, 0.765], ["B", 0.5217, 0.1667, 0.78], ["Be", 0.3608, 0.6156, 0.6808], ["Be", 0.7417, 0.536, 0.6967], ["O", 0.888, 0.6668, 0.6265], ["Be", 0.1727, 0.9446, 0.8977], ["O", 0.2888, 0.6029, 0.6257], ["B", 0.673, 0.8505, 0.9055], ["O", 0.0142, 0.1514, 0.8906], ["Be", 0.3269, 0.2503, 0.7884], ["B", 0.3816, 0.3192, 0.6384], ["Be", 0.5361, 0.6982, 0.9529], ["O", 0.3632, 0.6613, 0.9641], ["N", 0.6778, 0.1552, 0.7142], ["B", 0.4202, 0.6406, 0.9048], ["Be", 0.6412, 0.8167, 0.6626], ["N", 0.1977, 0.1185, 0.8126], ["O", 0.6697, 0.8357, 0.9674], ["B", 0.6665, 0.3724, 0.6525], ["O", 0.2803, 0.9416, 0.817], ["O", 0.6966, 0.0388, 0.8374], ["Be", 0.8115, 0.9683, 0.9537], ["N", 0.829, 0.3241, 0.7565], ["B", 0.7661, 0.7038, 0.7449], ["O", 0.9997, 0.7334, 0.8256], ["B", 0.6842, 0.3487, 0.919], ["Be", 0.7559, 0.8062, 0.7075], ["Be", 0.9155, 0.4661, 0.7303], ["O", 0.8388, 0.2371, 0.8823], ["O", 0.9634, 0.9738, 0.9654], ["O", 0.7615, 0.6634, 0.714], ["O", 0.1729, 0.948, 0.8641], ["O", 0.727, 0.9196, 0.7964], ["Be", 0.3221, 0.9479, 0.9457], ["O", 0.4514, 0.846, 0.7921], ["Be", 0.9611, 0.9864, 0.6745], ["B", 0.0641, 0.099, 0.8185], ["O", 0.4928, 0.5287, 0.9639], ["B", 0.2196, 0.4682, 0.6396], ["O", 0.035, 0.6622, 0.6658], ["O", 0.1892, 0.3547, 0.9648], ["O", 0.9892, 0.5104, 0.6253], ["O", 0.0628, 0.1731, 0.6683], ["B", 0.6105, 0.033, 0.6973], ["N", 0.2938, 0.7133, 0.6936], ["O", 0.2465, 0.2361, 0.7591], ["O", 0.6608, 0.5867, 0.7628], ["O", 0.8009, 0.1257, 0.9649], ["O", 0.5343, 0.648, 0.812], ["O", 0.4648, 0.8442, 0.8481], ["N", 0.8457, 0.4783, 0.8044], ["O", 0.6608, 0.4863, 0.667], ["B", 0.0717, 0.1847, 0.6394], ["O", 0.051, 0.9193, 0.6775], ["O", 0.3818, 0.1307, 0.7827], ["O", 0.6723, 0.3036, 0.843], ["O", 0.3105, 0.9265, 0.6715], ["N", 0.1559, 0.3278, 0.6251], ["O", 0.6742, 0.8908, 0.8766], ["B", 0.7805, 0.3707, 0.782], ["O", 0.3507, 0.8389, 0.7458], ["O", 0.1952, 0.8725, 0.6254], ["B", 0.2124, 0.5046, 0.8968], ["B", 0.3005, 0.3257, 0.7353], ["O", 0.8007, 0.9407, 0.9198], ["Be", 0.4627, 0.0934, 0.9016], ["Be", 0.1523, 0.829, 0.8414], ["O", 0.6306, 0.4915, 0.8248], ["B", 0.7131, 0.2827, 0.6962], ["Be", 0.5664, 0.7902, 0.7995], ["O", 0.6556, 0.2949, 0.968], ["O", 0.4537, 0.4237, 0.7876], ["Be", 0.2666, 0.0808, 0.8444], ["B", 0.9696, 0.6135, 0.6393], ["O", 0.3391, 0.1897, 0.6245], ["Be", 0.127, 0.8511, 0.6656], ["O", 0.4494, 0.427, 0.7355]]}, "structure_after_r2scan": {"lattice_angstrom": [[9.228, 5.328, 0.0], [-9.228, 5.328, 0.0], [0.0, 0.0, 46.392]], "sites_fractional": [["Si", 0.9952, 0.4978, 0.5899], ["Si", 0.1697, 0.8399, 0.591], ["Si", 0.9979, 0.0073, 0.5903], ["Si", 0.1619, 0.33, 0.5883], ["Si", 0.3236, 0.6543, 0.5918], ["Si", 0.3326, 0.1692, 0.5883], ["Si", 0.4967, 0.494, 0.59], ["Si", 0.6637, 0.8306, 0.5948], ["Si", 0.4996, 0.0033, 0.5903], ["Si", 0.6646, 0.3361, 0.5888], ["Si", 0.8416, 0.6658, 0.5923], ["Si", 0.8239, 0.1629, 0.5917], ["C", 0.1641, 0.6672, 0.578], ["C", 0.3338, 0.0025, 0.5766], ["C", 0.1655, 0.1664, 0.5756], ["C", 0.3323, 0.4972, 0.5763], ["C", 0.4946, 0.829, 0.58], ["C", 0.4985, 0.3329, 0.5754], ["C", 0.6683, 0.6643, 0.5805], ["C", 0.827, 0.9973, 0.5779], ["C", 0.6635, 0.1679, 0.5764], ["C", 0.8324, 0.5, 0.5762], ["C", 0.0005, 0.838, 0.5786], ["C", 0.9943, 0.3309, 0.5773], ["Si", 0.1666, 0.667, 0.5368], ["Si", 0.3335, 0.0004, 0.5361], ["Si", 0.1663, 0.1664, 0.5356], ["Si", 0.3334, 0.4997, 0.5361], ["Si", 0.4989, 0.8322, 0.5376], ["Si", 0.4997, 0.3332, 0.5355], ["Si", 0.6676, 0.6665, 0.5377], ["Si", 0.8315, 0.999, 0.5371], ["Si", 0.6662, 0.1668, 0.5362], ["Si", 0.8332, 0.5001, 0.536], ["Si", 0.9998, 0.8342, 0.537], ["Si", 0.9981, 0.3325, 0.5365], ["C", 0.1667, 0.5, 0.523], ["C", 0.3333, 0.8333, 0.523], ["C", 0.1667, 1.0, 0.523], ["C", 0.3333, 0.3333, 0.523], ["C", 0.5, 0.6667, 0.523], ["C", 0.5, 0.1667, 0.523], ["C", 0.6667, 0.5, 0.523], ["C", 0.8333, 0.8333, 0.523], ["C", 0.6667, 1.0, 0.523], ["C", 0.8333, 0.3333, 0.523], ["C", 0.0, 0.6667, 0.523], ["C", 0.0, 0.1667, 0.523], ["Si", 0.1667, 0.5, 0.4822], ["Si", 0.3333, 0.8333, 0.4822], ["Si", 0.1667, 1.0, 0.4822], ["Si", 0.3333, 0.3333, 0.4822], ["Si", 0.5, 0.6667, 0.4822], ["Si", 0.5, 0.1667, 0.4822], ["Si", 0.6667, 0.5, 0.4822], ["Si", 0.8333, 0.8333, 0.4822], ["Si", 0.6667, 1.0, 0.4822], ["Si", 0.8333, 0.3333, 0.4822], ["Si", 0.0, 0.6667, 0.4822], ["Si", 0.0, 0.1667, 0.4822], ["C", 0.1667, 0.6667, 0.4686], ["C", 0.3333, 0.0, 0.4686], ["C", 0.1667, 0.1667, 0.4686], ["C", 0.3333, 0.5, 0.4686], ["C", 0.5, 0.8333, 0.4686], ["C", 0.5, 0.3333, 0.4686], ["C", 0.6667, 0.6667, 0.4686], ["C", 0.8333, 0.0, 0.4686], ["C", 0.6667, 0.1667, 0.4686], ["C", 0.8333, 0.5, 0.4686], ["C", 0.0, 0.8333, 0.4686], ["C", 0.0, 0.3333, 0.4686], ["Si", 0.1667, 0.6667, 0.4279], ["Si", 0.3333, 0.0, 0.4279], ["Si", 0.1667, 0.1667, 0.4279], ["Si", 0.3333, 0.5, 0.4279], ["Si", 0.5, 0.8333, 0.4279], ["Si", 0.5, 0.3333, 0.4279], ["Si", 0.6667, 0.6667, 0.4279], ["Si", 0.8333, 0.0, 0.4279], ["Si", 0.6667, 0.1667, 0.4279], ["Si", 0.8333, 0.5, 0.4279], ["Si", 0.0, 0.8333, 0.4279], ["Si", 0.0, 0.3333, 0.4279], ["C", 1.0, 0.5, 0.4144], ["C", 0.1667, 0.8333, 0.4144], ["C", 0.0, 0.0, 0.4144], ["C", 0.1667, 0.3333, 0.4144], ["C", 0.3333, 0.6667, 0.4144], ["C", 0.3333, 0.1667, 0.4144], ["C", 0.5, 0.5, 0.4144], ["C", 0.6667, 0.8333, 0.4144], ["C", 0.5, 1.0, 0.4144], ["C", 0.6667, 0.3333, 0.4144], ["C", 0.8333, 0.6667, 0.4144], ["C", 0.8333, 0.1667, 0.4144], ["Si", 1.0, 0.5, 0.3736], ["Si", 0.1667, 0.8333, 0.3736], ["Si", 0.0, 0.0, 0.3736], ["Si", 0.1667, 0.3333, 0.3736], ["Si", 0.3333, 0.6667, 0.3736], ["Si", 0.3333, 0.1667, 0.3736], ["Si", 0.5, 0.5, 0.3736], ["Si", 0.6667, 0.8333, 0.3736], ["Si", 0.5, 1.0, 0.3736], ["Si", 0.6667, 0.3333, 0.3736], ["Si", 0.8333, 0.6667, 0.3736], ["Si", 0.8333, 0.1667, 0.3736], ["C", 0.1667, 0.6667, 0.36], ["C", 0.3333, 0.0, 0.36], ["C", 0.1667, 0.1667, 0.36], ["C", 0.3333, 0.5, 0.36], ["C", 0.5, 0.8333, 0.36], ["C", 0.5, 0.3333, 0.36], ["C", 0.6667, 0.6667, 0.36], ["C", 0.8333, 0.0, 0.36], ["C", 0.6667, 0.1667, 0.36], ["C", 0.8333, 0.5, 0.36], ["C", 0.0, 0.8333, 0.36], ["C", 0.0, 0.3333, 0.36], ["H", 0.1667, 0.6667, 0.337], ["H", 0.3333, 0.0, 0.337], ["H", 0.1667, 0.1667, 0.337], ["H", 0.3333, 0.5, 0.337], ["H", 0.5, 0.8333, 0.337], ["H", 0.5, 0.3333, 0.337], ["H", 0.6667, 0.6667, 0.337], ["H", 0.8333, 0.0, 0.337], ["H", 0.6667, 0.1667, 0.337], ["H", 0.8333, 0.5, 0.337], ["H", 0.0, 0.8333, 0.337], ["H", 0.0, 0.3333, 0.337], ["Si", 0.0002, 0.4992, 0.9981], ["Si", 0.1687, 0.8379, 0.9995], ["Si", 0.998, 0.9969, 0.0005], ["Si", 0.1702, 0.3356, 0.9993], ["Si", 0.338, 0.6651, 0.9991], ["Si", 0.3397, 0.1711, 0.9995], ["Si", 0.5011, 0.5039, 0.9997], ["Si", 0.668, 0.8334, 0.0027], ["Si", 0.4963, 0.0011, 0.0], ["Si", 0.6678, 0.3304, 0.0029], ["Si", 0.8409, 0.6678, 0.9981], ["Si", 0.8329, 0.1617, 0.0008], ["C", 0.1694, 0.6682, 0.0113], ["C", 0.333, 0.0018, 0.014], ["C", 0.1682, 0.1656, 0.0118], ["C", 0.3348, 0.5004, 0.0147], ["C", 0.4999, 0.835, 0.0134], ["C", 0.5027, 0.3373, 0.0137], ["C", 0.6719, 0.6666, 0.0131], ["C", 0.8354, 0.9997, 0.0149], ["C", 0.6674, 0.1634, 0.0149], ["C", 0.8346, 0.5001, 0.0131], ["C", 0.0018, 0.833, 0.0136], ["C", 1.0, 0.332, 0.0123], ["Si", 0.1673, 0.6668, 0.0532], ["Si", 0.333, 0.0001, 0.0543], ["Si", 0.1672, 0.1663, 0.0535], ["Si", 0.3335, 0.5001, 0.0544], ["Si", 0.4992, 0.8336, 0.0542], ["Si", 0.5, 0.3344, 0.0543], ["Si", 0.6679, 0.6658, 0.054], ["Si", 0.8339, 0.0003, 0.0549], ["Si", 0.6667, 0.1653, 0.0549], ["Si", 0.8336, 0.5005, 0.054], ["Si", 0.0001, 0.8329, 0.0541], ["Si", 0.9999, 0.3333, 0.0536], ["C", 0.1667, 0.5, 0.0677], ["C", 0.3333, 0.8333, 0.0677], ["C", 0.1667, 1.0, 0.0677], ["C", 0.3333, 0.3333, 0.0677], ["C", 0.5, 0.6667, 0.0677], ["C", 0.5, 0.1667, 0.0677], ["C", 0.6667, 0.5, 0.0677], ["C", 0.8333, 0.8333, 0.0677], ["C", 0.6667, 1.0, 0.0677], ["C", 0.8333, 0.3333, 0.0677], ["C", 0.0, 0.6667, 0.0677], ["C", 0.0, 0.1667, 0.0677], ["Si", 0.1667, 0.5, 0.1085], ["Si", 0.3333, 0.8333, 0.1085], ["Si", 0.1667, 1.0, 0.1085], ["Si", 0.3333, 0.3333, 0.1085], ["Si", 0.5, 0.6667, 0.1085], ["Si", 0.5, 0.1667, 0.1085], ["Si", 0.6667, 0.5, 0.1085], ["Si", 0.8333, 0.8333, 0.1085], ["Si", 0.6667, 1.0, 0.1085], ["Si", 0.8333, 0.3333, 0.1085], ["Si", 0.0, 0.6667, 0.1085], ["Si", 0.0, 0.1667, 0.1085], ["C", 0.1667, 0.6667, 0.1221], ["C", 0.3333, 0.0, 0.1221], ["C", 0.1667, 0.1667, 0.1221], ["C", 0.3333, 0.5, 0.1221], ["C", 0.5, 0.8333, 0.1221], ["C", 0.5, 0.3333, 0.1221], ["C", 0.6667, 0.6667, 0.1221], ["C", 0.8333, 0.0, 0.1221], ["C", 0.6667, 0.1667, 0.1221], ["C", 0.8333, 0.5, 0.1221], ["C", 0.0, 0.8333, 0.1221], ["C", 0.0, 0.3333, 0.1221], ["Si", 0.1667, 0.6667, 0.1628], ["Si", 0.3333, 0.0, 0.1628], ["Si", 0.1667, 0.1667, 0.1628], ["Si", 0.3333, 0.5, 0.1628], ["Si", 0.5, 0.8333, 0.1628], ["Si", 0.5, 0.3333, 0.1628], ["Si", 0.6667, 0.6667, 0.1628], ["Si", 0.8333, 0.0, 0.1628], ["Si", 0.6667, 0.1667, 0.1628], ["Si", 0.8333, 0.5, 0.1628], ["Si", 0.0, 0.8333, 0.1628], ["Si", 0.0, 0.3333, 0.1628], ["C", 1.0, 0.5, 0.1763], ["C", 0.1667, 0.8333, 0.1763], ["C", 0.0, 0.0, 0.1763], ["C", 0.1667, 0.3333, 0.1763], ["C", 0.3333, 0.6667, 0.1763], ["C", 0.3333, 0.1667, 0.1763], ["C", 0.5, 0.5, 0.1763], ["C", 0.6667, 0.8333, 0.1763], ["C", 0.5, 1.0, 0.1763], ["C", 0.6667, 0.3333, 0.1763], ["C", 0.8333, 0.6667, 0.1763], ["C", 0.8333, 0.1667, 0.1763], ["Si", 1.0, 0.5, 0.2171], ["Si", 0.1667, 0.8333, 0.2171], ["Si", 0.0, 0.0, 0.2171], ["Si", 0.1667, 0.3333, 0.2171], ["Si", 0.3333, 0.6667, 0.2171], ["Si", 0.3333, 0.1667, 0.2171], ["Si", 0.5, 0.5, 0.2171], ["Si", 0.6667, 0.8333, 0.2171], ["Si", 0.5, 1.0, 0.2171], ["Si", 0.6667, 0.3333, 0.2171], ["Si", 0.8333, 0.6667, 0.2171], ["Si", 0.8333, 0.1667, 0.2171], ["C", 0.1667, 0.6667, 0.2307], ["C", 0.3333, 0.0, 0.2307], ["C", 0.1667, 0.1667, 0.2307], ["C", 0.3333, 0.5, 0.2307], ["C", 0.5, 0.8333, 0.2307], ["C", 0.5, 0.3333, 0.2307], ["C", 0.6667, 0.6667, 0.2307], ["C", 0.8333, 0.0, 0.2307], ["C", 0.6667, 0.1667, 0.2307], ["C", 0.8333, 0.5, 0.2307], ["C", 0.0, 0.8333, 0.2307], ["C", 0.0, 0.3333, 0.2307], ["H", 0.1667, 0.6667, 0.2538], ["H", 0.3333, 0.0, 0.2538], ["H", 0.1667, 0.1667, 0.2538], ["H", 0.3333, 0.5, 0.2538], ["H", 0.5, 0.8333, 0.2538], ["H", 0.5, 0.3333, 0.2538], ["H", 0.6667, 0.6667, 0.2538], ["H", 0.8333, 0.0, 0.2538], ["H", 0.6667, 0.1667, 0.2538], ["H", 0.8333, 0.5, 0.2538], ["H", 0.0, 0.8333, 0.2538], ["H", 0.0, 0.3333, 0.2538], ["O", 0.9171, 0.742, 0.7572], ["N", 0.6762, 0.2509, 0.6671], ["O", 0.4222, 0.1923, 0.8516], ["B", 0.5423, 0.1903, 0.8563], ["B", 0.9913, 0.2492, 0.8903], ["N", 0.5584, 0.7218, 0.9179], ["Be", 0.6682, 0.1404, 0.958], ["Be", 0.0939, 0.1563, 0.7607], ["Be", 0.5239, 0.5042, 0.6637], ["O", 0.8089, 0.0869, 0.7534], ["B", 0.6209, 0.9037, 0.8556], ["O", 0.6572, 0.8238, 0.629], ["B", 0.451, 0.8874, 0.7658], ["O", 0.5574, 0.0915, 0.8737], ["Be", 0.8137, 0.9379, 0.763], ["O", 0.3218, 0.4948, 0.9181], ["B", 0.2461, 0.9947, 0.7957], ["O", 0.0511, 0.2709, 0.7671], ["Be", 0.3641, 0.829, 0.8188], ["O", 0.8762, 0.6764, 0.9622], ["N", 0.9562, 0.0847, 0.8232], ["N", 0.5406, 0.9132, 0.6799], ["Be", 0.2424, 0.6955, 0.7267], ["Be", 0.1171, 0.6181, 0.6896], ["O", 0.2402, 0.7058, 0.8408], ["Be", 0.6598, 0.1297, 0.6422], ["O", 0.9861, 0.9913, 0.7627], ["O", 0.7951, 0.1556, 0.6259], ["Be", 0.9699, 0.0024, 0.9076], ["O", 0.2223, 0.2994, 0.7148], ["O", 0.0444, 0.9117, 0.9159], ["O", 0.9845, 0.5002, 0.9637], ["O", 0.148, 0.9036, 0.7748], ["O", 0.5214, 0.6412, 0.6742], ["O", 0.1713, 0.8665, 0.9637], ["B", 0.6887, 0.372, 0.8189], ["O", 0.7889, 0.4103, 0.7087], ["B", 0.9412, 0.5902, 0.8145], ["O", 0.7361, 0.8073, 0.7416], ["Be", 0.728, 0.1652, 0.8618], ["N", 0.82, 0.4474, 0.916], ["O", 0.3783, 0.1871, 0.9644], ["N", 0.5509, 0.2207, 0.9225], ["O", 0.072, 0.5714, 0.7227], ["O", 0.5007, 0.0287, 0.626], ["O", 0.2302, 0.4599, 0.6694], ["Be", 0.3228, 0.4835, 0.9534], ["N", 0.073, 0.4053, 0.8944], ["B", 0.3429, 0.7097, 0.8587], ["O", 0.4705, 0.4547, 0.6256], ["O", 0.376, 0.332, 0.6669], ["Be", 0.3475, 0.9677, 0.6401], ["Be", 0.8912, 0.5443, 0.9468], ["B", 0.9187, 0.2305, 0.7607], ["O", 0.319, 0.9577, 0.9133], ["B", 0.3813, 0.8461, 0.682], ["N", 0.6429, 0.2747, 0.7914], ["Be", 0.2153, 0.3034, 0.682], ["O", 0.564, 0.0546, 0.7629], ["B", 0.5595, 0.5122, 0.8094], ["B", 0.7165, 0.1455, 0.7448], ["O", 0.0097, 0.0502, 0.6248], ["B", 0.5357, 0.4627, 0.7601], ["O", 0.7933, 0.8908, 0.6816], ["B", 0.5038, 0.1872, 0.9541], ["B", 0.8093, 0.0073, 0.8189], ["O", 0.6587, 0.3571, 0.6234], ["N", 0.4921, 0.0299, 0.9623], ["N", 0.3328, 0.6242, 0.8819], ["Be", 0.9145, 0.3882, 0.8994], ["Be", 0.0177, 0.862, 0.949], ["B", 0.0182, 0.8782, 0.7645], ["B", 0.5301, 0.1477, 0.7798], ["Be", 0.3651, 0.6085, 0.6807], ["Be", 0.7484, 0.5254, 0.6964], ["O", 0.8883, 0.6634, 0.6269], ["Be", 0.1751, 0.9287, 0.8979], ["O", 0.2884, 0.5983, 0.6263], ["B", 0.6803, 0.8398, 0.9056], ["O", 0.028, 0.1473, 0.8926], ["Be", 0.3376, 0.2326, 0.7881], ["B", 0.384, 0.3147, 0.6383], ["Be", 0.5372, 0.6938, 0.9533], ["O", 0.365, 0.6582, 0.9643], ["N", 0.6869, 0.1438, 0.7137], ["B", 0.4278, 0.6293, 0.905], ["Be", 0.6451, 0.8097, 0.6625], ["N", 0.2098, 0.1031, 0.8128], ["O", 0.6702, 0.8329, 0.9675], ["B", 0.6676, 0.363, 0.6527], ["O", 0.2887, 0.9229, 0.8165], ["O", 0.7106, 0.0265, 0.838], ["Be", 0.8129, 0.9636, 0.9538], ["N", 0.8354, 0.3071, 0.7563], ["B", 0.7749, 0.69, 0.7446], ["O", 0.008, 0.7115, 0.8261], ["B", 0.6842, 0.3408, 0.919], ["Be", 0.7603, 0.7944, 0.7076], ["Be", 0.9189, 0.4522, 0.7304], ["O", 0.8459, 0.2243, 0.8846], ["O", 0.9646, 0.9696, 0.9653], ["O", 0.7704, 0.6536, 0.7137], ["O", 0.1794, 0.9272, 0.8641], ["O", 0.7397, 0.9067, 0.7968], ["Be", 0.3229, 0.9405, 0.9465], ["O", 0.4626, 0.829, 0.7917], ["Be", 0.9649, 0.9802, 0.6743], ["B", 0.0773, 0.089, 0.818], ["O", 0.4935, 0.5252, 0.9646], ["B", 0.2209, 0.4627, 0.64], ["O", 0.0342, 0.656, 0.6662], ["O", 0.1889, 0.3524, 0.9652], ["O", 0.9884, 0.5058, 0.6256], ["O", 0.0645, 0.1679, 0.6687], ["B", 0.6162, 0.0206, 0.6971], ["N", 0.2957, 0.7041, 0.6934], ["O", 0.2573, 0.2207, 0.759], ["O", 0.6729, 0.569, 0.7623], ["O", 0.8006, 0.1227, 0.9651], ["O", 0.5483, 0.6313, 0.8114], ["O", 0.4777, 0.8269, 0.8472], ["N", 0.8557, 0.4545, 0.8055], ["O", 0.6628, 0.4768, 0.6675], ["B", 0.0721, 0.1805, 0.6397], ["O", 0.0583, 0.9175, 0.6777], ["O", 0.3906, 0.1129, 0.7822], ["O", 0.6798, 0.283, 0.8442], ["O", 0.3136, 0.9187, 0.6717], ["N", 0.1556, 0.3232, 0.6255], ["O", 0.6858, 0.8722, 0.876], ["B", 0.7894, 0.35, 0.7827], ["O", 0.3542, 0.8195, 0.7462], ["O", 0.1965, 0.8669, 0.6259], ["B", 0.2202, 0.4945, 0.8974], ["B", 0.3125, 0.3094, 0.735], ["O", 0.8056, 0.9343, 0.92], ["Be", 0.4668, 0.0793, 0.9025], ["Be", 0.1622, 0.8108, 0.8411], ["O", 0.6406, 0.4717, 0.825], ["B", 0.7171, 0.2711, 0.696], ["Be", 0.5793, 0.7751, 0.7998], ["O", 0.6547, 0.2925, 0.9678], ["O", 0.4667, 0.4059, 0.7873], ["Be", 0.2732, 0.0631, 0.8451], ["B", 0.9691, 0.6089, 0.6395], ["O", 0.3391, 0.1859, 0.6243], ["Be", 0.1305, 0.8464, 0.6653], ["O", 0.4618, 0.4078, 0.7352]]}, "definitions": "The barrier for holes is the channel's valence edge less the insulator's, and that for electrons is the insulator's conduction edge less the channel's. By our own rule, the glass's valence edge passes over one filled level for every 20 anions, which in oxides usually puts it 0.2 to 0.7 eV under the highest, and with nitrogen can put it further. Its conduction edge passes over up to as many empty levels that are spread over fewer than ten atoms.", "run_times": ["r²SCAN and HSE06 on the channel's crystal (8 atoms): 8 s on 16 vCPUs (Intel Xeon).", "melt, quench and vibrations of the glass with PET-MAD, 6 runs (145 atoms): 2,279 to 2,402 s each on 4 vCPUs (AMD EPYC, Intel Xeon).", "r²SCAN relaxation of the glass in the DFT code, 6 runs (145 atoms): 237 to 448 s each on 16 vCPUs (Intel Xeon).", "levels of the glass in the DFT code, once with HSE06 and twice with dielectric-dependent PBE0, 6 runs (145 atoms): 210 to 900 s each on 16 vCPUs (Intel Xeon).", "melt and quench of the insulator on the channel with PET-MAD, 10 runs (316 atoms): 1,081 to 1,471 s each on 16 vCPUs (AMD EPYC, Intel Xeon).", "r²SCAN relaxation of the stack in the DFT code, 10 runs (412 atoms): 221 to 407 s each on 16 vCPUs (Intel Xeon)."]}